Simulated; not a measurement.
{"formula": "CuGa2AsTe2", "space_group": "I-4m2", "property": "point defect", "of": {"defect": "Ga on Cu's site"}, "method": {"name": "r²SCAN+rVV10 supercell at one k-point, searched from several starting structures in PBEsol, corrected for its size, and set against HSE06's band edges", "program": "VASP 6.6.1, with our DFT code for the band edges and the permittivity, and pydefect 0.10.1 for the correction", "known_error": "This sort of defect wasn't checked systematically, but donors' levels deeper than 0.1 eV were 0.4 eV from measured ones on average, and anion vacancies' 0.6 eV; formation energies were 0.5 eV off for Schottky and Frenkel pairs, nearly all in halides, and a like calculation of neutral oxygen vacancies was 0.8 eV off."}, "notes": ["Charges from +2 to 0 were calculated, in a supercell of 54 atoms whose images lie 12.4 Å apart. There, at one mean-value k-point, away from Γ, VASP relaxed twelve defect structures with PBEsol, and then, with r²SCAN+rVV10, the best at each charge that the defect held. A relaxation stops, often at its first step in the second functional, once it is predicted to gain under 4 meV more in the first or 8 meV in the second, and that gain is counted. One that runs out of steps may have up to 50 meV left. The size correction (after Kumagai and Oba) uses a static permittivity of 12.3 to 12.5 by axis, from our DFT code's perturbation theory with r²SCAN. That functional gives this crystal a direct gap of only 0.42 eV, so the permittivity is a rough one, from a coarse k-mesh that avoids the points of high symmetry.", "The remaining notes are on the crystal's structure and ground state.", "The ground state's two gaps alone don't show whether spin–orbit coupling has inverted the bands.", "r²SCAN+rVV10 puts Cu's and Ag's filled d levels too high, so such a compound's gap is typically 0.6 to 1.1 eV too narrow, and can close.", "With spin–orbit coupling a gap in r²SCAN+rVV10 is usually too narrow, unless the bands are inverted, so it needn't be nearer the real one than the gap without."], "caution": "Some of these results are doubtful; see the notes after them.", "values": {"host_band_gap_eV": 0.94, "stable_charges": [2, 0], "further_charges_may_be_stable": true, "transition_levels": [{"charges": "+2/0", "above_valence_band_eV": 0.64, "below_conduction_band_eV": 0.3}], "formation_energy_with_fermi_level_at_valence_band_top_eV": {"+2": 0.37, "0": 1.65}, "formation_energy_with_fermi_level_in_mid_gap_eV": 1.31, "growth_for_these_energies": {"favours_the_defect": "most", "chemical_potentials_from_elements_at_0_K_eV": {"Ga": -0.4, "Cu": -0.02}, "in_equilibrium_with": ["the phases into which the crystal would decompose, in its place", "solid CuGaTe₂ from the Materials Project", "solid GaTe from the Materials Project"]}, "opposite_growth": {"chemical_potentials_from_elements_at_0_K_eV": {"Ga": -0.88, "Cu": 0.0}, "in_equilibrium_with": ["the phases into which the crystal would decompose, in its place", "elemental As", "elemental Cu", "solid GaAs from the Materials Project"], "adds_to_formation_energy_eV": 0.5}}, "structure": {"cell": {"a": 4.141, "c": 17.755}, "sites": [["Cu", "2a", 0, 0, 0], ["Ga", "4e", 0, 0, 0.3266], ["As", "2c", 0, 0.5, 0.25], ["Te", "4f", 0, 0.5, 0.582]], "relaxed_in": "r²SCAN+rVV10", "starting_structure": "a calculated one, made by putting other elements into a structure from the Materials Project or the Crystallography Open Database and relaxing it with the learned potential PET-OMat"}, "ground_state": {"method": "r²SCAN+rVV10", "program": "our DFT code", "energy_above_hull_meV_per_atom": 17, "magnetic_order": "none"}, "notes_on_the_results": {"notes": ["Aligned by the mean electrostatic potential, HSE06's valence-band top lies 0.36 eV below r²SCAN+rVV10's, and its conduction-band bottom 0.19 eV above r²SCAN+rVV10's, whose gap is 0.40 eV with the supercell's settings. These values leave out spin–orbit coupling, which narrows the ground state's gap by 0.15 eV. Unless it is said below, a deep level stays put while those edges move, so its depth changes by that edge's shift.", "The level (+2/0) takes more than one electron at once (negative U), and there the charge +1 lies 0.11 eV higher with its electron self-trapped (and its self-interaction taken out).", "At a charge of +2, it has 4 Te at 2.62 Å, where Cu had 4 Te at 2.53 Å. At a charge of 0, it has 1 Cu at 2.69 Å, 5 Te at 2.78 to 3.24 Å and 2 Ga at 2.95 to 3.01 Å, where Cu had 4 Te at 2.53 Å (of which 1 Te is now 4.30 Å away), and lies 2.1 Å off the site.", "These energies put the crystal 17 meV per atom above its competing phases of other formulas, which is within the functional's error, so it is taken as level with them, which narrows the chemical potentials' range or fixes them.", "The following capture's numbers are only for information, and aren't settled, since one of its two states is never stable. At a charge of +1 the defect can capture a hole from the valence-band top, which frees 0.75 eV. The atoms then move, by 3.3 amu^½ Å in mass-weighted distance, and give 0.21 eV to phonons, so the emission peaks at 0.55 eV. Of that relaxation, 0.03 eV is the correction for the cell's size, mostly for the ions' polarisation beyond it. The motion and its forces are only those within the cell. By the forces that set off that motion, the phonons' mean energy is 20 meV, and so the Huang–Rhys factor is 10. That makes the band 0.15 eV wide at half its height in the cold, and 0.25 eV at 300 K. The two states' parabolas cross 0.36 eV up, which is the classical barrier to capture without light. Any error in HSE06's gap passes into these energies. This capture is at the level (+2/+1), 0.75 eV above the valence-band top and 0.19 eV below the conduction-band bottom. That isn't among the levels above, since the state at a charge of +1 misses being stable by 0.11 eV where it comes nearest. In that state the electron traps itself. 26% of its orbital is on one Ga, with 23% in all on two Te nearby. The Ga's 4 bonds to Te, of 2.62 Å, lengthen by between 0.04 and 0.07 Å.", "No run was made at a negative charge, since the search stops where PBEsol shows no level of the defect's own for more electrons, so such a state isn't ruled out.", "With the Fermi level at the valence-band top, the formation energy is 1.12 eV at a charge of +1. By these runs that charge is never stable.", "At a charge of 0 it has moved so far that it is really an interstitial beside a vacancy. Only the nearest neighbours are listed, so longer bonds may be left out."]}, "run_times": {"this_property": ["Our DFT code, r²SCAN single point, 2 runs (6 atoms): 8 s (64 k-points) and 9 s (243 k-points) on 4 vCPUs (AMD EPYC).", "Our DFT code, r²SCAN single point with band energies, 3 runs (6 atoms): from 9 s (147 k-points, bands at 4 k-points) to 16 s (144 k-points, bands at 87 k-points) on 4 vCPUs (AMD EPYC), summing to 38 s.", "Our DFT code, HSE06 single point with band energies (6 atoms, 147 k-points, bands at 4 k-points): 87 s on 16 vCPUs (AMD EPYC).", "Our DFT code, HSE06 single point (6 atoms, 147 k-points): 37 s on 16 vCPUs (AMD EPYC).", "Our DFT code, r²SCAN DFPT permittivity and Born charges with their ground state (6 atoms, 64 k-points): 4.2 min on 4 vCPUs (AMD EPYC).", "Our DFT code, r²SCAN DFPT Γ-point phonons with their ground state (6 atoms, 64 k-points): 18 min on 4 vCPUs (AMD EPYC).", "pydefect, finite-size charge corrections, 15 runs: 2 to 3 s each on 4 vCPUs, summing to 34 s.", "Its runs, timed or not, include those on the perfect crystal, and any on an element, but not those behind its hull of competing phases."]}}